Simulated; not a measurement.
{"formula": "Pt2AgGa2", "space_group": "P4/mbm", "property": "orbital make-up of the electronic states", "method": {"name": "r²SCAN, with Löwdin's projections of the states", "program": "our DFT code", "known_error": "In our tests on 61 crystals, our DFT code and VASP agreed within 0.05 eV on a centre and 1 point on a share nine times in ten, but another choice of orbitals often changes a share by 10 to 60% of itself, and typically moves a centre by 0.1 eV, or by 0.3 for an early metal's d and 0.7 for a metal's p."}, "notes": ["Our DFT code projects the states on free atoms' orbitals, made orthogonal by Löwdin's method, and our own script averages over energy, so counts and shares are approximate.", "A shell's centre is the mean energy of the middle 80% of its filled states, over all its element's atoms, and its marks are the means around their 10% and 90% points. Its count includes its share of the bonds, so a formally empty shell has one too.", "Energies are from the Fermi level, and states are counted down to −12 eV, or −17 for Ga 4s and Ga 4p. A shell may have gaps between its marks, so its centre is a mean and needn't be a level. Weight in a distant band can pull a mark far out, and the centre too.", "Densities of states are of both spins, and are converged to about 5%, except beside narrow peaks and in dips. Those at the Fermi level are averaged over about 0.1 eV, so beside a steep edge they take in its tail.", "The rest of the states lies in shells that aren't named, such as most elements' outer s, or in no orbital, as between the atoms. Most metals' empty p shells aren't projected on, so their neighbours' counts and shares take in part of that weight.", "These states are calculated without spin–orbit coupling, which would split Pt 5d."], "values": {"filled_shells": {"Pt 5d": {"electrons_per_atom": 9.0, "centre_eV": -4.16, "lower_mark_eV": -6.4, "upper_mark_eV": -2.4}, "Ag 4d": {"electrons_per_atom": 9.8, "centre_eV": -5.0, "lower_mark_eV": -6.1, "upper_mark_eV": -3.4}, "Ga 4s": {"electrons_per_atom": 1.1, "centre_eV": -7.96, "lower_mark_eV": -10.6, "upper_mark_eV": -2.9}, "Ga 4p": {"electrons_per_atom": 2.3, "centre_eV": -4.69, "lower_mark_eV": -8.8, "upper_mark_eV": -1.0}}, "states_at_the_fermi_level_per_eV_per_atom": 0.21, "mean_states_per_eV_per_atom_in_ranges_from_the_fermi_level": {"−1.5 to 0 eV": 0.24, "−0.3 to 0 eV": 0.21, "0 to 0.3 eV": 0.21, "0 to 1.5 eV": 0.28}, "shares_at_the_fermi_level_percent": {"Ga 4p": 40, "Pt 5d": 34, "Ga 4s": 6, "Ag 4d": 3, "the rest": 17}, "states_at_the_fermi_level_per_eV_per_atom_of_its_element": {"Pt 5d": 0.18, "Ag 4d": 0.034, "Ga 4s": 0.03, "Ga 4p": 0.21}}, "structure": {"cell": {"a": 7.471, "c": 2.821}, "sites": [["Pt", "4g", 0.144, 0.644, 0], ["Ag", "2a", 0, 0, 0], ["Ga", "4h", 0.3459, 0.8459, 0.5]], "relaxed_in": "r²SCAN", "starting_structure": "a calculated one from the Alexandria database"}, "ground_state": {"method": "r²SCAN", "program": "our DFT code", "energy_above_hull_meV_per_atom": 54, "magnetic_order": "none"}, "notes_on_the_results": {"notes": ["Within 1.5 eV of the Fermi level the density of states, per eV and atom and averaged over about 0.1 eV, is highest (0.41) at +0.45 eV. Within 1.5 eV of the Fermi level it is lowest (0.19) at −0.40 eV."]}, "run_times": {"this_property": ["Our DFT code, r²SCAN single point with density of states (10 atoms, 325 k-points, 1,863-point k-mesh for the density of states): 26 s on 16 vCPUs (AMD EPYC)."]}}